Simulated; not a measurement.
{"title": "The resistivity that dilute H adds to Al3Ti", "method": "Plane-wave PAW DFT in our DFT code, at 570 eV with a Fermi–Dirac smearing of 0.1 eV. In a small cell of 64 sites, r²SCAN relaxed each defect from one or more shaken starts with no symmetry, and the lowest end was searched for lower electronic and magnetic states in each functional but LAK, which is run without spin, and only where r²SCAN finds no moment. A moment that gains under 0.01 eV is dropped. That form, and up to two within 0.2 eV of it, were then relaxed with their symmetry held in a large cell of 256 sites at the crystal's own lattice, which chose between them. The resistivity is that of a lone defect in the infinite metal, to all orders in the large cell's self-consistent potential (on 3×3×3 k-points), and is averaged over its equivalent sites and orientations. One at.% is one defect for each 100 of the crystal's atoms. PBEsol, RPBE and LAK take the same structure, scaled to their own volume of the crystal. It's the cold, dilute limit, with no phonons, clusters or Kondo effect, and with no spin–orbit coupling unless that is named.", "our tests": "In our r²SCAN tests on about ten symmetric defects in six good metals, a denser mesh or a smearing of 0.04 eV changed the resistivity by at most 2%, and a cell of half the size by at most 4% (or 5% for one very weak scatterer). On 28 impurities' places, about twice as many fresh starts of the same kinds found nothing lower by more than about 0.01 eV, but other kinds of start often did. The functionals' spread is no bound on the error. Every guest between the sites also had a separate search, which began with it in a host atom's place. That found a lower form for about one in twelve, all in compounds, and their records give that form or tell of it. About half of all the guests between the sites also had a wider search in VASP, which led to a form lower than ours for about 4% of them, so some of the rest probably have one too. Where H, B, C, N, O, F, P, S, Cl or Ar stands for a host atom, it was also searched from farther off that site. That found a lower form or pair at about one site in five, as their records say. Other guests had that search only in a few roomy hosts. About 600 of the searched sites also had a wider search in VASP, which led to a still lower form or pair at about 4% of them, so some of the rest probably have one too.", "lab check": "This method passed its lab check on elemental metals. The main method differed from the measured residual resistivities of 67 solutes and vacancies, in 12 elemental metals, by 30% on average, where our limit for passing is 35%. The 6 vacancies were off by a factor of 1.6 on average (5 too high), and the 12 solutes in cobalt by a factor of 1.6 on average (11 too low). The worst was a magnetic solute, too low by a factor of 4.9 in r²SCAN, but within a quarter in three other functionals. The main method differed from 6 less certain values, among them Ru's only two, by a factor of 2.3 on average. We found no measurement for Rh, Ir or a compound.", "host": {"formula": "Al3Ti", "structure": "D022", "space group": "I4/mmm (139)", "a, b and c in r²SCAN, Å": [3.827, 3.827, 8.556]}, "defects": [{"defect": "H between the sites", "the added resistivity in the dilute limit, in µΩ·cm per at.%, as a mean over directions": {"r²SCAN": 1.26, "PBEsol": 1.22, "RPBE": 1.26, "LAK": 1.27}, "the methods' range, as % of their mean": 4, "that resistivity along each axis, in r²SCAN": {"a": 0.977, "c": 1.81}, "that resistivity from the small cell, in r²SCAN": {"relaxed": 1.32}, "the relaxed defect, in r²SCAN": {"nearest atoms' distances from it, Å (and those of their sites in the perfect crystal)": ["1 Ti at 1.79 (1.79)", "4 Al at 2.01 (1.94)"], "largest move of a host atom, Å": 0.06, "swelling of the crystal at a fixed number of sites, Å³, from the stress": 1.7, "Bader charge, e": -1.29, "host atoms' median Bader charges, e": {"Ti": 0.89}}, "search": {"starts": 6, "of which ended in this form": 2, "next lowest ends, in r²SCAN": [{"eV higher, in the small cell": 0.21, "nearest atoms": {"Al": 3, "Ti": 2}, "shortest distance, Å": 1.86}, {"eV higher, in the small cell": 0.29, "nearest atoms": {"Ti": 1, "Al": 3}, "shortest distance, Å": 1.76}]}}, {"defect": "H beside a vacancy on the Ti site", "the added resistivity in the dilute limit, in µΩ·cm per at.%, as a mean over directions": {"r²SCAN": 39.1, "PBEsol": 39.8, "RPBE": 39.8, "LAK": 38.6}, "the methods' range, as % of their mean": 3, "that resistivity along each axis, in r²SCAN": {"a": 34.9, "c": 47.5}, "that resistivity from the small cell, in r²SCAN": {"relaxed": 39.2, "with the host's atoms left on their sites": 40.8}, "the relaxed defect, in r²SCAN": {"nearest atoms' distances from it, Å (and those of their sites in the perfect crystal)": ["1 Al at 1.87 (1.74)", "1 Ti at 1.87 (1.93)", "2 Al at 1.97 (1.95)"], "largest move of a host atom, Å": 0.15, "distance from the site's middle, Å": 1.98, "swelling of the crystal at a fixed number of sites, Å³, from the stress": -0.3, "Bader charge, e": -1.15, "host atoms' median Bader charges, e": {"Ti": 0.9}}, "search": {"starts": 10, "of which ended in this form": 1, "next lowest ends, in r²SCAN": [{"eV higher, in the large cell": 0.08, "nearest atoms": {"Al": 4}, "shortest distance, Å": 2.02}]}}, {"defect": "H bound to a vacancy on the Al site 2b", "the added resistivity in the dilute limit, in µΩ·cm per at.%, as a mean over directions": {"r²SCAN": 11.4, "PBEsol": 11.2, "RPBE": 11.3, "LAK": 11.2}, "the methods' range, as % of their mean": 2, "that resistivity along each axis, in r²SCAN": {"a": 7.75, "c": 18.6}, "that resistivity from the small cell, in r²SCAN": {"relaxed": 11.8, "with the host's atoms left on their sites": 10.5}, "the relaxed defect, in r²SCAN": {"nearest atoms' distances from it, Å (and those of their sites in the perfect crystal)": ["2 Ti at 1.97 (2.07)", "1 Al at 2.04 (2.03)"], "largest move of a host atom, Å": 0.1, "distance from the site's middle, Å": 1.2, "swelling of the crystal at a fixed number of sites, Å³, from the stress": -2.7, "Bader charge, e": -0.7, "host atoms' median Bader charges, e": {"Ti": 0.9}}, "search": {"starts": 6, "of which ended in this form": 4, "next lowest ends, in r²SCAN": [{"eV higher, in the small cell": 0.54, "nearest atoms": {"Ti": 2, "Al": 2}, "shortest distance, Å": 1.75}]}}, {"defect": "H bound to a vacancy on the Al site 4d", "the added resistivity in the dilute limit, in µΩ·cm per at.%, as a mean over directions": {"r²SCAN": 16.8, "PBEsol": 16.5, "RPBE": 16.8, "LAK": 16.5}, "the methods' range, as % of their mean": 2, "that resistivity along each axis, in r²SCAN": {"a": 13.2, "c": 23.9}, "that resistivity from the small cell, in r²SCAN": {"relaxed": 17.2, "with the host's atoms left on their sites": 19.1}, "the relaxed defect, in r²SCAN": {"nearest atoms' distances from it, Å (and those of their sites in the perfect crystal)": ["2 Ti at 2.00 (2.04)", "2 Al at 2.07 (2.04)"], "largest move of a host atom, Å": 0.07, "distance from the site's middle, Å": 1.42, "swelling of the crystal at a fixed number of sites, Å³, from the stress": -2.5, "Bader charge, e": -0.79, "host atoms' median Bader charges, e": {"Ti": 0.9}}, "search": {"starts": 9, "of which ended in this form": 2, "next lowest ends, in r²SCAN": [{"eV higher, in the large cell": 0.14, "nearest atoms": {"Ti": 1, "Al": 2}, "shortest distance, Å": 1.81}, {"eV higher, in the small cell": 1.03, "nearest atoms": {"Ti": 3, "Al": 2}, "shortest distance, Å": 1.82}]}}], "where it sits": {"about": "Each place's energy over the lowest one's, in eV, with any host atom that it replaces returned to the crystal. Vibrations are left out, and this doesn't say how much dissolves. The energies depend on the host's chemical potentials, and are given at the two outer bounds, where one of its own point defects costs nothing. A compound that forms a second phase first can stop an eV or more short of either. A functional is left out if those defects lack it, or if in it they would form by themselves. A place that is lowest at both bounds is lowest at any composition, and otherwise these don't settle it.", "at the bound that is rich in Al": {"between the sites": {"r²SCAN": 0.0, "PBEsol": 0.0, "RPBE": 0.0}, "beside a vacancy on the Ti site": {"r²SCAN": 0.54, "PBEsol": 0.59, "RPBE": 0.45}, "bound to a vacancy on the Al site 2b": {"r²SCAN": 2.19, "PBEsol": 2.17, "RPBE": 1.94}, "bound to a vacancy on the Al site 4d": {"r²SCAN": 2.49, "PBEsol": 2.41, "RPBE": 2.23}}, "at the bound that is rich in Ti": {"between the sites": {"r²SCAN": 0.0, "PBEsol": 0.0, "RPBE": 0.0}, "beside a vacancy on the Ti site": {"r²SCAN": 2.53, "PBEsol": 2.46, "RPBE": 2.25}, "bound to a vacancy on the Al site 2b": {"r²SCAN": 1.53, "PBEsol": 1.55, "RPBE": 1.34}, "bound to a vacancy on the Al site 4d": {"r²SCAN": 1.83, "PBEsol": 1.79, "RPBE": 1.63}}, "halfway between those": {"between the sites": {"r²SCAN": 0.0, "PBEsol": 0.0, "RPBE": 0.0}, "beside a vacancy on the Ti site": {"r²SCAN": 1.53, "PBEsol": 1.52, "RPBE": 1.35}, "bound to a vacancy on the Al site 2b": {"r²SCAN": 1.86, "PBEsol": 1.86, "RPBE": 1.64}, "bound to a vacancy on the Al site 4d": {"r²SCAN": 2.16, "PBEsol": 2.1, "RPBE": 1.93}}}, "series": ["The resistivity of H between the sites in conductors for wiring", "The resistivity of foreign atoms between the sites of Al3Ti", "The resistivity of H in place of an atom in conductors for wiring", "The resistivity of foreign atoms on the Ti site of Al3Ti", "The resistivity of foreign atoms on the Al site 2b of Al3Ti", "The resistivity of foreign atoms on the Al site 4d of Al3Ti"], "structures, in r²SCAN": {"crystal": {"primitive vectors, Å": [[0.0, -3.8266, 0.0], [-3.8266, 0.0, 0.0], [1.9133, -1.9133, -4.2779]], "atoms, Å": ["Ti 0 0 0", "Al -1.9133 -1.9133 0", "Al -1.9133 -3.8266 -2.139", "Al 0 -1.9133 -2.139"], "supercell, in primitive vectors": [[2, -2, -4], [-3, -1, -2], [1, 3, -2]]}, "H between the sites": {"place in the crystal, Å": [-1.913, -1.913, -2.487], "nearest atoms, from there": ["H 0 0 0", "Ti 0 0 -1.786", "Al 0 -1.972 0.366", "Al 1.972 0 0.366", "Al 0 1.972 0.366", "Al -1.972 0 0.366", "Al 0 0 2.548", "Al -1.918 -1.918 -1.796", "Al 1.918 -1.918 -1.796", "Al -1.918 1.918 -1.796", "Al 1.918 1.918 -1.796", "Ti 1.91 -1.91 2.479", "Ti -1.91 -1.91 2.479", "Ti 1.91 1.91 2.479", "Ti -1.91 1.91 2.479", "Ti -3.822 0 -1.787", "Ti 0 -3.822 -1.787", "Ti 3.822 0 -1.787", "Ti 0 3.822 -1.787", "Al 1.926 -3.837 0.347", "Al -1.926 -3.837 0.347", "Al 3.837 1.926 0.347", "Al 1.926 3.837 0.347", "Al -3.837 1.926 0.347", "Al -1.926 3.837 0.347", "Al 3.837 -1.926 0.347", "Al -3.837 -1.926 0.347"]}, "H beside a vacancy on the Ti site": {"place in the crystal, Å": [0.0, 0.0, 0.0], "nearest atoms, from there": ["H -1.936 0 0.397", "Al 1.814 1.809 0.001", "Al 1.814 -1.809 0.001", "Al -1.845 -1.917 -0.054", "Al -1.845 1.917 -0.054", "Al 1.951 0 2.161", "Al 1.957 0 -2.161", "Al -0.002 1.96 2.161", "Al -0.002 -1.96 2.161", "Al -0.002 -1.959 -2.165", "Al -0.002 1.959 -2.165", "Al -1.958 0 -2.202", "Al -1.982 0 2.267", "Ti -3.763 0 0.01", "Ti 3.827 0 -0.001", "Ti 0.005 -3.829 0", "Ti 0.005 3.829 0", "Al 0.002 0 -4.258", "Al 0.01 0 4.265", "Al 3.828 1.92 2.132", "Al 3.828 -1.92 2.132", "Al 1.923 -3.827 2.132", "Al 1.923 3.827 2.132", "Al 3.829 1.921 -2.132", "Al 1.923 3.827 -2.132", "Al 1.923 -3.827 -2.132", "Al 3.829 -1.921 -2.132"]}, "H bound to a vacancy on the Al site 2b": {"place in the crystal, Å": [-1.913, -1.913, 0.0], "nearest atoms, from there": ["H 0 1.169 0.246", "Ti 1.815 1.901 0.005", "Ti -1.815 1.901 0.005", "Ti 1.925 -1.925 0", "Ti -1.925 -1.925 0", "Al 0 -1.904 2.119", "Al 0 -1.909 -2.121", "Al 1.9 -0.007 -2.133", "Al -1.9 -0.007 -2.133", "Al 0 1.886 2.154", "Al -1.915 -0.013 2.143", "Al 1.915 -0.013 2.143", "Al 0 1.905 -2.154", "Al 3.776 0.013 0", "Al -3.776 0.013 0", "Al 0 -3.795 0", "Al 0 3.88 -0.013", "Ti 0 -0.003 4.267", "Ti 0 -0.004 -4.272", "Al -1.894 3.822 2.135", "Al 1.894 3.822 2.135", "Al 3.814 1.911 -2.139", "Al -3.814 1.911 -2.139", "Al -3.814 1.914 2.139", "Al 3.814 1.914 2.139"]}, "H bound to a vacancy on the Al site 4d": {"place in the crystal, Å": [-1.913, -3.827, -2.139], "nearest atoms, from there": ["H 0 0 1.42", "Al 1.878 -1.885 -0.014", "Al -1.878 -1.885 -0.014", "Al 1.878 1.885 -0.014", "Al -1.878 1.885 -0.014", "Al -1.877 0 -2.083", "Al 1.877 0 -2.083", "Ti 1.86 0 2.144", "Ti -1.86 0 2.144", "Al 0 -1.938 2.14", "Al 0 1.938 2.14", "Ti 0 1.94 -2.157", "Ti 0 -1.94 -2.157", "Al 3.805 0 0.007", "Al -3.805 0 0.007", "Al 0 -3.807 -0.011", "Al 0 3.807 -0.011", "Al 0 0 -4.276", "Al 0 0 4.327", "Al -3.814 -1.904 2.134", "Al 3.814 -1.904 2.134", "Al 3.814 1.904 2.134", "Al -3.814 1.904 2.134"]}}, "run_times": ["r²SCAN relaxation of the perfect crystal in our DFT code (4 atoms): 9 s on 8 vCPUs (AMD EPYC).", "r²SCAN relaxations from several starts, without symmetry, in our DFT code, 4 runs (64 to 65 atoms): 603 to 1,593 s each on 16 vCPUs (AMD EPYC, Intel Xeon, Intel Xeon 6975P-C).", "r²SCAN search for lower electronic states in our DFT code, 4 runs (64 to 65 atoms): 305 to 602 s each on 16 vCPUs (Intel Xeon, Intel Xeon 6975P-C).", "PBEsol stresses of the perfect crystal, for its volume, in our DFT code (4 atoms): 13 s on 8 vCPUs (AMD EPYC).", "PBEsol search for lower electronic states in our DFT code, 4 runs (64 to 65 atoms): 113 to 244 s each on 16 vCPUs (AMD EPYC, Intel Xeon, Intel Xeon 6975P-C).", "RPBE stresses of the perfect crystal, for its volume, in our DFT code (4 atoms): 13 s on 8 vCPUs (AMD EPYC).", "RPBE search for lower electronic states in our DFT code, 4 runs (64 to 65 atoms): 116 to 354 s each on 16 vCPUs (AMD EPYC, AMD EPYC 9755, Intel Xeon).", "r²SCAN relaxation in our DFT code, 4 runs (256 to 257 atoms): 150 to 714 s each on 16 vCPUs (AMD EPYC, Intel Xeon, Intel Xeon 6975P-C).", "r²SCAN residual resistivity in our DFT code, 11 runs (64 to 257 atoms): 45 to 1,081 s each on 16 vCPUs (AMD EPYC, AMD EPYC 9R45, Intel Xeon, Intel Xeon 6975P-C).", "PBEsol residual resistivity in our DFT code, 4 runs (256 to 257 atoms): 308 to 733 s each on 16 vCPUs (AMD EPYC, AMD EPYC 9R45, Intel Xeon, Intel Xeon 6975P-C).", "RPBE residual resistivity in our DFT code, 4 runs (256 to 257 atoms): 480 to 1,004 s each on 16 vCPUs (AMD EPYC, AMD EPYC 9755).", "LAK stresses of the perfect crystal, for its volume, in our DFT code (4 atoms): 37 s on 8 vCPUs (Intel Xeon).", "LAK residual resistivity in our DFT code, 2 runs (256 to 257 atoms): 476 to 663 s each on 16 vCPUs (AMD EPYC, AMD EPYC 9755).", "r²SCAN single point on the perfect supercell in our DFT code, 2 runs (64 to 256 atoms): 8 to 92 s each on 16 vCPUs (AMD EPYC, Intel Xeon).", "PBEsol single point on the perfect supercell in our DFT code (256 atoms): 26 s on 16 vCPUs (AMD EPYC).", "RPBE single point on the perfect supercell in our DFT code (256 atoms): 81 s on 16 vCPUs (Intel Xeon).", "r²SCAN stresses of the perfect crystal, for its volume, in our DFT code (4 atoms): 23 s on 8 vCPUs (AMD EPYC).", "LAK residual resistivity in our DFT code, in which at least one calculation stopped for want of memory, 2 runs: 272 to 630 s each on 16 vCPUs (AMD EPYC, Intel Xeon Platinum 8488C).", "LAK residual resistivity in our DFT code, 2 runs (256 atoms): 34 to 36 s each on one H100.", "r²SCAN relaxation in our DFT code, in which at least one calculation stopped for want of memory, 2 runs: 652 to 790 s each on 16 vCPUs (Intel Xeon).", "r²SCAN relaxation in our DFT code, 2 runs (256 atoms): 23 to 24 s each on one H100."]}